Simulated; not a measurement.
{"formula": "InBi", "space_group": "P6_3/m", "property": "optical response and colour of a metal", "method": {"name": "r²SCAN+rVV10", "program": "dft", "known_error": "In our tests on 21 metals, its reflectance near 633 nm missed the measured one by 4 percentage points in the median, but by 19 to 28 in copper, TiN and AuAl₂, and in an earlier test by 38 in VN."}, "notes": ["The spectrum is that of independent particles, without local fields or spin–orbit coupling. The free electrons' damping isn't calculated, but taken as 0.1 eV. The transitions between bands are smeared by 0.1 eV, and their lifetimes, which would smooth peaks and dips, are left out.", "A reflectance is a flat surface's at normal incidence, and the colour is that of its mirror reflection in daylight. They and ε are means over polarisations. The film is free-standing and has that mean ε, and the sunlight is AM1.5G. The sphere is far smaller than the wavelength, and a value for a range is a mean over photon energy.", "The lowest plasmon is taken as the first energy at which ε₁ rises through zero with an ε₂ under 2, or under 5 if that zero is sharp. The strongest peak of energy loss can lie far higher. Over 8 eV ε₁ often grazes zero, so the plasmon can be many eV wide, and another zero could have counted. Its energy hasn't been tested against measurement."], "caution": "The crystal's structure or ground state is in some doubt; see the notes after the results.", "values": {"unscreened_plasma_energy_of_free_electrons_eV": 4.34, "least_unscreened_plasma_energy_over_polarisations_eV": 4.19, "polarisation_of_plasmon_and_onset": "none, as they are those of the mean ε", "lowest_plasmon_eV": 12.11, "interband_onset_eV": null, "reflectance_percent": {"450 nm": 76, "550 nm": 76, "633 nm": 73, "650 nm": 73}, "permittivity_at_633_nm": {"ε1": -20, "ε2": 31}, "interband_ε2": {"0.5 eV": 142, "0.75 eV": 89, "1 eV": 64, "1.25 eV": 64, "1.5 eV": 44, "2 eV": 30, "3 eV": 10, "5 eV": 3.4}, "plasmonic_quality_−ε1/ε2_at_633_nm": 0.65, "colour_CIELAB": {"L*": 90, "a*": -1, "b*": 0, "C*": 1}, "sunlight_absorbed_by_an_opaque_piece_percent": 24, "daylight_through_a_10_nm_film_percent": 13, "width_of_hyperbolic_range_eV": 0.0, "absorption_of_a_small_sphere_in_water_um2_per_um3": {"400 to 700 nm": 9.1, "700 to 1350 nm": 2.5}, "mean_interband_ε2_from_800_to_2500_nm": 75}, "structure": {"cell": {"a": 9.851, "c": 4.492}, "sites": [["In", "6h", 0.1291, 0.2476, 0.25], ["Bi", "6h", 0.4912, 0.3846, 0.25]], "relaxed_in": "r²SCAN+rVV10", "starting_structure": "a calculated one from the Alexandria database"}, "ground_state": {"method": "r²SCAN+rVV10", "program": "dft", "energy_above_hull_meV_per_atom": 133, "magnetic_order": "none"}, "notes_on_the_results": {"notes": ["The free electrons' plasma energy is 4.34 eV (4.2 across c and 4.6 along c). With the transitions between bands, the lowest plasmon lies at 12.11 eV, where the mean ε₁ rises through zero and ε₂, with the free electrons' part, is 0.48.", "The mean ε₂ of the transitions between bands is already over 1 at 0.3 eV, the lowest energy that is looked at, so no onset is given. A clear window, in which it stays under 1 just above the plasmon, is looked for only where the plasmon lies under 5 eV.", "At 633 nm, depending on the polarisation, it reflects 75% across c and 70% along c, a contrast of 5 points.", "The absorption of a small sphere of it in water has no strong, clear peak between 0.5 and 5 eV, but rises to 112 μm² per μm³ by 5 eV. The sphere's plasmon needs ε₁ near −3.5 and a small ε₂.", "The remaining notes are on the crystal's structure and ground state.", "The crystal lies 133 meV per atom above another structure of this formula, one from the Materials Project in space group F-43m.", "Another structure of this formula, a measured one (COD 9008957) in space group P4/nmm, lies 120 meV per atom below the crystal."]}, "run_times": {"this_property": ["r²SCAN+rVV10 single point with independent-particle optics (12 atoms, 250 k-points, 188 bands, k·p interpolation between the k-points): 24 s on 16 vCPUs (AMD EPYC)."]}}